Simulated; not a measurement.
{"formula": "Sc3MnCo2", "space_group": "P4/mmm", "property": "plasma frequency and Fermi velocity", "method": {"name": "r²SCAN", "program": "The DFT code and BoltzTraP2 26.3.1", "known_error": "In our tests on 28 metals, its plasma frequencies missed the measured ones by 13% in the median and were mostly too high, most of all in the magnets Fe and FeSn, at 1.7 and 2.6 times the measured."}, "notes": ["BoltzTraP2 interpolated the bands from 684 irreducible k-points. The sums over the Fermi surface are at 300 K, without spin–orbit coupling. The plasma frequency is Drude's, unscreened. All electrons are taken to have one mean free path λ, which isn't calculated. Correlations that make electrons heavier are left out.", "These are the figures of the magnetic order that is given, and can change much with that order.", "The remaining notes are on the crystal's structure and ground state.", "r²SCAN puts the magnetic metals Cr, Fe and Co too low in energy beside many of their compounds, so one that has been made can seem unstable, most of all where that element is among its competing phases.", "r²SCAN can give a metal moments that are too large, or that the real one lacks, and can choose the wrong order."], "values": {"plasma_frequency_eV": 2.82, "rms_fermi_velocity_1e5_m_per_s": 3.54, "resistivity_times_mean_free_path_1e-16_ohm_m2": 24.1, "spin_polarisation_of_current_percent": 68}, "structure": {"cell": {"a": 3.193, "c": 10.013}, "sites": [["Sc", "1a", 0, 0, 0], ["Sc", "2g", 0, 0, 0.3064], ["Mn", "1d", 0.5, 0.5, 0.5], ["Co", "2h", 0.5, 0.5, 0.1614]], "relaxed_in": "r²SCAN", "starting_structure": "a calculated one from the Alexandria database"}, "ground_state": {"method": "r²SCAN", "program": "dft", "energy_above_hull_meV_per_atom": 11, "magnetic_order": "ferrimagnetic"}, "notes_on_the_results": {"notes": ["The resistivity times λ is 25.4 × 10⁻¹⁶ Ω m² in the ab plane and 21.9 along c, with a harmonic mean of 24.1.", "The mean plasma frequency is 2.59 eV for the majority spin and 1.12 eV for the minority spin, which add in squares. In these sums the two spins have 0.29 and 0.12 states per eV and atom, with root-mean-square velocities of 3.89 and 2.56 × 10⁵ m/s. With one relaxation time, the current's spin polarisation is 68%, in favour of the majority spin."]}, "run_times": {"this_property": ["r²SCAN single point with band energies, 8 runs (12 atoms, 512 k-points, spin-polarised): from 88 s (bands at 244 k-points) to 6.5 min (bands at 342 k-points) on 4 vCPUs, summing to 25 min.", "BoltzTraP2, band interpolation and Boltzmann transport, 4 runs (12 atoms, 13 bands): from 6 s (108 irreducible k-points) to 9 s (684 irreducible k-points) on 4 vCPUs (AMD EPYC), summing to 29 s.", "Together these used 1.7 vCPU-hours."]}}